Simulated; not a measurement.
{"formula": "Ba3OsN3", "space_group": "P6_3/m", "property": "Mössbauer parameters", "of": {"nucleus": "189Os"}, "method": {"name": "r²SCAN", "program": "dft", "known_error": "These runs use the DFT code's usual PAW data, as the ground state did."}, "notes": ["The parameters are for atoms at rest. Velocities are for the γ ray of 36.2 keV. The coupling is eQVzz, for the ground level's tabulated quadrupole moment Q of +860 mb (Stone, IAEA, INDC(NDS)-0833, 2021).", "The hyperfine field rests on the calculated magnetic order, leaves out its orbital and dipolar parts, which can be as large, and isn't given as a value. It has hardly been tested at this nucleus, and may be several times off.", "The isomer shift is against a source of ¹⁸⁹Ir, from the density at the nucleus by a straight line that is fitted to the measured shifts of 5 sites. So few sites, none of them in an alloy, make the known error itself unsure, and three of them are complex ions, which we calculated in salts of our own choice. We haven't compared this nucleus's calculated couplings with measured ones.", "Spin–orbit coupling is left out, which can move the gradients at and beside Os. In our tests it moved some heavy elements' by next to nothing, and Bi's in Bi₂Se₃ by over half.", "The gradients are those of the magnetic state, whose order, uneven filling of the orbitals or slight distortion can give a site a gradient or an asymmetry that the structure's symmetry forbids.", "The gradient at Os depends on how its open d shell is filled, which spin–orbit coupling, left out here, can change. In our tests on four salts of Fe with nearly degenerate d orbitals, the splittings were mostly 1.6 to 3 times too large.", "The remaining notes are on the crystal's structure and ground state.", "The magnetic orders were compared without spin–orbit coupling, which is strong on Os, and can change which is lowest.", "r²SCAN can choose the wrong magnetic order, or give one to a crystal that really has none."], "caution": "The crystal's structure or ground state is in some doubt; see the notes after the results.", "structure": {"cell": {"a": 8.165, "c": 5.636}, "sites": [["Ba", "6h", 0.3631, 0.1015, 0.25], ["Os", "2c", "1/3", "2/3", 0.25], ["N", "6h", 0.1161, 0.6832, 0.25]], "relaxed_in": "r²SCAN", "starting_structure": "a calculated one from the Materials Project"}, "values": {"sites": {"Os": {"isomer_shift_mm_per_s": -2.3, "quadrupole_coupling_mm_per_s": 22.18, "Vzz_1e21_V_per_m2": 31.1, "asymmetry": 0, "Vzz_axis": "along c", "contact_hyperfine_field_T": null}}}, "ground_state": {"method": "r²SCAN", "program": "dft", "energy_above_hull_meV_per_atom": 0, "magnetic_order": "antiferromagnetic"}, "notes_on_the_results": {"notes": ["At Os the calculation gives a contact hyperfine field of size 13.1 T.", "By Löwdin's projections in the DFT code, Os's d orbitals hold 6.37 electrons, and dxy + dx²−y² − (dxz + dyz)/2 − dz² is −0.76, with z along the axis of Vzz. These counts move charge from anions to cations, so they compare only between sites with like neighbours, and to about 0.03 electron. A positive imbalance makes Vzz more positive, but uneven p orbitals, which aren't counted, often outweigh it.", "The remaining notes are on the crystal's structure and ground state.", "Without a U, the gap in r²SCAN of a compound with moments on an open d shell can be several times too narrow."]}, "run_times": {"this_property": ["r²SCAN single point with electric field gradients (14 atoms, 175 k-points, spin-polarised): 3.3 min on 4 vCPUs (Intel Xeon).", "r²SCAN single point (14 atoms, 175 k-points, spin-polarised): 51 s on 16 vCPUs (Intel Xeon).", "Together these used 27 vCPU-minutes."]}}